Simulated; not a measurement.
{"formula": "RbI", "space_group": "Fm-3m", "property": "the optical frequencies, with the atoms that move in each", "method": {"name": "lattice dynamics at Γ, starting from the crystal as relaxed in r²SCAN0", "program": "our DFT code", "run_in": "r²SCAN0", "as_run": ["Our DFT code calculated the vibrations at Γ by perturbation theory in r²SCAN0, for the relaxed crystal."], "in_general": "The harmonic frequencies at the zone centre of the primitive cell are calculated in the ground state's own method and magnetic order, for a metal or an insulator. They leave out the longitudinal shift, anharmonicity and the rest of the zone, so they can't show that a crystal is stable. Against 15 or more crystals' measurements, r²SCAN's and HSE06's highest frequency was typically 2 or 3% off, more if soft. Our DFT code gives the force constants, or VASP the forces on displaced atoms, from which our own scripts take them. The scripts impose the crystal's symmetry and the acoustic sum rule, and find the modes."}, "notes": ["Our DFT code calculated the vibrations at Γ by perturbation theory in r²SCAN0, for the relaxed crystal."], "values": {"lowest_optical_vibration_at_Γ_in_cm⁻¹": 75, "highest_vibration_at_Γ_without_the_longitudinal_shift_in_cm⁻¹": 75}, "structure": {"cell": {"a": 7.385}, "sites": [["Rb", "4a", 0, 0, 0], ["I", "4b", 0.5, 0.5, 0.5]], "relaxed_in": "r²SCAN0", "starting_structure": "a measured one from the Crystallography Open Database"}, "notes_on_the_results": {"notes": ["Optical vibrations at Γ in cm⁻¹: 75 (×3). Its kinetic energy is 60% Rb and 40% I. In a polar crystal these are the transverse frequencies.", "Each element's frequency in cm⁻¹, if one of its atoms moved in every primitive cell, all in step, with the other atoms held, as a root mean square over sites and directions: Rb 58 and I 47. The root mean square of all the frequencies at Γ, with the three acoustic ones as zero, is 53 cm⁻¹."]}, "run_times": {"this_calculation": ["Our DFT code, r²SCAN0 DFPT Γ-point phonons with their ground state (2 atoms, 5×5×5 k-mesh): 39 s on 16 vCPUs (Intel Xeon)."]}}